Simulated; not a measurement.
{"formula": "ErP", "space_group": "Fm-3m", "property": "dilute substitutional solute", "of": {"solute": "Mn"}, "method": {"name": "r²SCAN supercell, relaxed in a fixed cell and corrected for its strain", "program": "our DFT code", "known_error": "In pure non-magnetic metals, plain r²SCAN missed 22 measured heats of solution by 0.13 eV on average and up to 0.5, 32 changes of volume by 0.6 Å³ and up to 3.8, with transition metals' the worst, and 18 bindings with a vacancy by 0.07 eV and up to 0.2, and all three heats at saturation were 0.3 to 0.7 eV too high; no compound was checked."}, "notes": ["One atom of Mn took the place of one of Er or P in a supercell of 54 atoms that repeats every 11.9 Å, and the atoms were relaxed in the fixed cell. Each of two unlike sites was calculated.", "No site between the atoms was calculated. Each cell was relaxed again after the Mn had been pushed 0.3 Å off its place, so that no symmetry could hold it. That gained no more than 0.02 eV. A lower form may still have been missed. Zero-point motion and the entropy of vibrations are left out. The 4f electrons of Er are held in the core, so their moments are left out, and their number can't change.", "The remaining notes are on the crystal's structure and ground state.", "Er is calculated as trivalent, with its 4f electrons held in the core, so their moment and levels are left out. Its PAW file is pslibrary's, regenerated with an added f projector that was set by agreement with VASP."], "values": {"replaces": "Er", "heat_of_solution_from_its_element_eV": 0.38, "chemical_potential_of_the_replaced_atom_for_that_heat_from_its_element_eV": -3.69, "heat_of_solution_at_saturation_eV": 1.47, "change_of_volume_Å3_per_solute_atom": -7.2, "solute_moment_μB": 4.2}, "structure": {"cell": {"a": 5.605}, "sites": [["Er", "4a", 0, 0, 0], ["P", "4b", 0.5, 0.5, 0.5]], "relaxed_in": "r²SCAN", "starting_structure": "a calculated one from the Materials Project"}, "ground_state": {"method": "r²SCAN", "program": "our DFT code", "energy_above_hull_meV_per_atom": 0, "magnetic_order_without_4f_moments": "none"}, "notes_on_the_results": {"notes": ["Its heat of solution on Er is 0.38 eV, counted from antiferromagnetic δ-Mn (space group Im-3m, lower in r²SCAN than its usual form). That is for the growth of the host that favours the solute most, with a chemical potential, counted from the element at 0 K, of −3.69 eV for Er, in equilibrium with solid ErP₅ (structure by analogy). The heat would be 1.92 eV on P, in the growth that favours each. So those differences needn't be site preferences. The Mn prefers the site of Er to that of P by 5.24 eV where the host is grown poorest in Er, and the site of P to that of Er by 2.15 eV where it is poorest in P. At saturation the heat on Er is 1.47 eV, with chemical potentials, counted from the elements at 0 K, of −0.54 eV for Mn and −3.15 eV for Er, in equilibrium with solid MnP from the Materials Project. The higher the heat at saturation, the less dissolves.", "With the Mn on Er, relaxing moves the nearest atoms: 6 P by 0.07 Å inwards. The Mn stays on the site, and as nearest neighbours has 6 P at 2.74 Å. By the cell's stress and the host's bulk modulus, each atom of Mn would shrink the crystal by 7.2 Å³, or 33% of a mean atom's volume. The Mn has a moment of 4.22 μB. A real solute's may fluctuate or be screened, which this calculation can't show, and its size and heat depend on it. The cell has a net moment of 4.31 μB, along the solute's.", "On P the Mn would change the volume by +4.3 Å³, has a moment of 4.37 μB, and has 6 Er at 3.00 Å.", "The remaining notes are on the crystal's structure and ground state.", "In r²SCAN the crystal came out without moments, but a metal with much Er can have a lower state with weak 5d moments, as the element has. The crystal's height above the hull, if any, would then be slightly too high."]}, "run_times": {"this_property": ["Choice of a supercell: 4 s on 16 vCPUs (AMD EPYC).", "Our DFT code, r²SCAN single point, 3 runs (2 atoms, 15×15×15 k-mesh): 10 s each on 4 vCPUs (Intel Xeon), summing to 30 s.", "Our DFT code, r²SCAN single point, 4 runs (54 atoms, spin-polarised): from 10 s (16 k-points) to 1.9 min (5×5×5 k-mesh) on 16 vCPUs, summing to 3.4 min.", "Our DFT code, r²SCAN relaxation in a fixed cell, 8 runs (54 atoms, 16 k-points): from 11 s (5 steps) to 3.3 min (spin-polarised, 5 steps) on 16 vCPUs, summing to 8.9 min.", "Together these used 3.3 vCPU-hours.", "Its runs, timed or not, include those on the perfect crystal, but not any shared ones behind its elements' energies and its competing phases."]}}